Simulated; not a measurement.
{"formula": "Cs2MgSn3Se8", "space_group": "P2_12_12_1", "property": "relaxed structure and ground state", "method": {"name": "rev-vdW-DF2", "program": "VASP 6.6.1", "in_general": "The crystal is relaxed with density functional theory in VASP, a plane-wave PAW code, using rev-vdW-DF2, a nonlocal van der Waals functional, with spin. DFT starts from a learned potential's guess (PET-MAD or PET-OMat) where that lies near the starting structure, and from the starting structure too where the guess goes far. A few collinear magnetic orders are tried wherever a moment survives, and the relaxation keeps the starting symmetry unless such an order lowers it. All this is at 0 K, for perfectly ordered crystals, without zero-point energy, spin–orbit coupling or a Hubbard U. VASP gives the energies, forces and stresses, and our own optimiser moves the atoms and the cell, with the stress corrected for the finite cutoff."}, "structure": {"cell": {"a": 7.932, "b": 12.628, "c": 18.621}, "sites": [["Cs", "4a", 0.241, 0.1834, 0.1561], ["Cs", "4a", 0.2473, 0.8772, 0.0513], ["Mg", "4a", 0.0167, 0.9979, 0.3459], ["Sn", "4a", 0.0031, 0.4816, 0.6517], ["Sn", "4a", 0.2305, 0.4259, 0.9842], ["Sn", "4a", 0.2412, 0.444, 0.3207], ["Se", "4a", 0.0135, 0.1194, 0.9536], ["Se", "4a", 0.0188, 0.1137, 0.7397], ["Se", "4a", 0.0307, 0.8791, 0.232], ["Se", "4a", 0.0394, 0.8708, 0.4556], ["Se", "4a", 0.2331, 0.6284, 0.1582], ["Se", "4a", 0.236, 0.6263, 0.9524], ["Se", "4a", 0.2493, 0.86, 0.8508], ["Se", "4a", 0.2523, 0.6446, 0.3534]], "relaxed_in": "rev-vdW-DF2", "starting_structure": "a measured one from the Crystallography Open Database", "before_relaxation": {"space_group": "P2_12_12_1", "cell": {"a": 7.905, "b": 12.766, "c": 18.474}, "sites": [["Cs", "4a", 0.2457, 0.1827, 0.1551], ["Cs", "4a", 0.2492, 0.8699, 0.0535], ["Mg", "4a", 0.0204, 0.9972, 0.3473], ["Sn", "4a", 0.0065, 0.482, 0.6519], ["Sn", "4a", 0.2327, 0.4298, 0.9848], ["Sn", "4a", 0.2371, 0.4483, 0.3198], ["Se", "4a", 0.0085, 0.1151, 0.9523], ["Se", "4a", 0.0126, 0.1069, 0.7389], ["Se", "4a", 0.027, 0.8819, 0.2333], ["Se", "4a", 0.0344, 0.8746, 0.458], ["Se", "4a", 0.2313, 0.6232, 0.1569], ["Se", "4a", 0.2395, 0.6228, 0.9497], ["Se", "4a", 0.2435, 0.8651, 0.8513], ["Se", "4a", 0.2442, 0.6418, 0.3559]]}}, "values": {"volume_Å3_per_atom": 33.31, "density_g_per_cm3": 4.55, "formation_energy_eV_per_atom": -0.747, "band_gap_eV": 1.04, "least_direct_gap_eV": 1.04, "magnetic_order": "none"}, "measured": ["Measured at an unlisted temperature: a = 7.905 Å, b = 12.766 Å and c = 18.474 Å (Morris et al., Chemistry of Materials, 2013; COD 4001811). The relaxed volume is 0.1% larger. In the measured cell, the relaxed fractional coordinates put every atom within 0.11 Å of its measured place."], "notes_on_the_results": {"notes": ["Relaxed Cs₂MgSn₃Se₈: space group P2_12_12_1, 56 atoms in the primitive cell, 33.31 Å³ per atom, 4.55 g/cm³", "Neighbours: Cs1 has 11 Se at 3.67 to 4.49 Å, 1 Cs at 4.33 Å, 2 Sn at 4.43 and 4.50 Å and 2 Mg at 4.47 and 4.60 Å [1 more Se at 5.15 Å]. Cs2 has 9 Se at 3.67 to 4.06 Å. Mg has 4 Se (2 at 2.58 and 2 at 2.60 Å) [MgSe₄ tetrahedron, angles 96 to 118°]. Sn1, Sn2 and Sn3 have 4 Se at 2.51 to 2.63 Å [SnSe₄ tetrahedron, angles 96 to 119°]. Se1 and Se6 have 2 Sn at 2.59 to 2.62 Å (83 to 98° apart) and 3 Cs at 3.67 to 4.26 Å. Se2 has 2 Sn at 2.58 and 2.63 Å (96° apart) and 3 Cs (1 at 3.90, 1 at 3.97 and 1 at 4.49 Å). Se3 has 1 Sn at 2.51 Å, 1 Mg at 2.60 Å and 3 Cs (1 at 3.78, 1 at 3.88 and 1 at 4.42 Å). Se4 has 1 Sn at 2.51 Å, 1 Mg at 2.60 Å and 3 Cs (1 at 3.86, 1 at 4.02 and 1 at 4.18 Å). Se5 has 1 Sn at 2.51 Å, 1 Mg at 2.58 Å and 1 Cs at 3.72 Å. Se7 has 1 Sn at 2.52 Å, 1 Mg at 2.58 Å and 2 Cs at 3.67 and 3.74 Å. Se8 has 2 Sn at 2.60 and 2.61 Å (84° apart) and 2 Cs at 3.95 and 4.05 Å. The shortest Sn–Sn distance is 3.47 Å and Mg–Sn 3.78 Å.", "Formation energy: −0.747 eV per atom, from bcc Cs (space group Im-3m), hcp Mg (space group P6_3/mmc), grey Sn (space group Fd-3m) and trigonal Se (space group P3_121).", "Magnetism: no moments survive from a start with parallel spins.", "Band gap (rev-vdW-DF2): 1.04 eV, direct, at Γ."]}, "run_times": {"this_calculation": ["The learned potential PET-MAD, first guess at the structure, which DFT may not use (56 atoms): 27 s on 4 vCPUs (AMD EPYC).", "VASP, rev-vdW-DF2 single point, 2 runs (56 atoms): 15 min (4 k-points, spin-polarised, light settings) and 25 min (12 k-points) on 32 vCPUs (AMD EPYC).", "The learned potential PET-OMat, finite-difference Hessian to precondition DFT's relaxation (56 atoms): 22 s on 4 vCPUs (AMD EPYC).", "VASP, rev-vdW-DF2 relaxation (56 atoms, 4 k-points, 7 steps): 55 min on 32 vCPUs (AMD EPYC).", "VASP, rev-vdW-DF2 single point with band energies (56 atoms, 6 k-points, bands at 31 k-points): 85 min on 32 vCPUs (AMD EPYC).", "Together these used 96 vCPU-hours."]}}